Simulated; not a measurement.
{"formula": "Sr3CaMn2Ti2O12", "space_group": "Cmm2", "property": "band gap", "method": {"name": "HSE06, without phonons or spin–orbit coupling", "program": "dft", "known_error": "In our tests on 44 magnetic insulators of 3d metals, HSE06 missed the measured gap, mostly an edge of absorption, by 0.7 eV on average, and was usually too wide."}, "notes": ["Whether the gap is direct is left open, since the calculated cell is nearly 2 copies of a smaller one, whose bands it folds together.", "The remaining notes are on the crystal's structure and ground state.", "r²SCAN+U can choose the wrong magnetic order, or give one to a crystal that really has none."], "values": {"band_gap_eV": 1.97, "gap_type": null, "least_direct_gap_eV": null, "sizes_of_the_largest_moments_within_atomic_spheres_μB": {"Mn": 2.58}}, "structure": {"cell": {"a": 10.861, "b": 10.862, "c": 7.679}, "sites": [["Sr", "4d", 0.2474, 0, 0], ["Sr", "4d", 0.2478, 0, 0.4951], ["Sr", "4e", 0, 0.2476, -0.0006], ["Ca", "4e", 0, 0.2429, 0.4895], ["Mn", "2a", 0, 0, 0.2483], ["Mn", "2a", 0, 0, 0.7453], ["Mn", "4c", 0.25, 0.25, 0.2484], ["Ti", "2b", 0, 0.5, 0.249], ["Ti", "2b", 0, 0.5, 0.7455], ["Ti", "4c", 0.25, 0.25, 0.7445], ["O", "2a", 0, 0, 0.4973], ["O", "2a", 0, 0, 0.9998], ["O", "2b", 0, 0.5, 0.4972], ["O", "2b", 0, 0.5, 0.9996], ["O", "4c", 0.25, 0.25, 0.003], ["O", "4c", 0.25, 0.25, 0.4935], ["O", "8f", 0.1219, 0.1234, 0.7448], ["O", "8f", 0.123, 0.1259, 0.2526], ["O", "8f", 0.1254, 0.3742, 0.7469], ["O", "8f", 0.1267, 0.372, 0.251]], "relaxed_in": "r²SCAN+U (U = 1.7 eV on Mn and 1.4 eV on Ti)", "starting_structure": "a calculated one from the Materials Project"}, "ground_state": {"method": "r²SCAN+U", "program": "dft", "energy_above_hull_meV_per_atom": 28, "band_gap_eV": 0.93, "magnetic_order": "ferrimagnetic"}, "run_times": {"this_property": ["HSE06 single point with band energies (40 atoms, 3×3×3 k-mesh, bands at 4 k-points, spin-polarised): 86 s on 32 vCPUs (AMD EPYC)."]}}